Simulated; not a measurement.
{"formula": "Y4Ru2Zn", "space_group": "R-3m", "property": "electric field gradients and quadrupole couplings", "method": {"name": "r²SCAN", "program": "dft", "known_error": "In our tests on 74 crystals, 83 quadrupole couplings of various elements lay typically 10% from the measured ones, and within 25% four times in five, though small ones can be far off."}, "notes": ["The gradients are for atoms at rest. Vzz is the tensor's principal value of largest size. A coupling is the size of eQVzz/h, for the isotope's tabulated quadrupole moment Q (Stone, IAEA, INDC(NDS)-0833, 2021). A site's number counts its element's sites in the structure's order."], "caution": "Some of these results are doubtful; see the notes after them.", "structure": {"cell": {"a": 4.858, "c": 23.412}, "sites": [["Y", "6c", 0, 0, 0.1288], ["Y", "6c", 0, 0, 0.3799], ["Ru", "6c", 0, 0, 0.2533], ["Zn", "3a", 0, 0, 0]], "relaxed_in": "r²SCAN", "starting_structure": "a calculated one from the Alexandria database"}, "values": {"sites": {"Y1": {"Vzz_1e21_V_per_m2": -3.47, "asymmetry": 0.0}, "Y2": {"Vzz_1e21_V_per_m2": 2.85, "asymmetry": 0.0}, "Ru": {"Vzz_1e21_V_per_m2": 0.22, "asymmetry": 0.0, "isotope": "101Ru", "quadrupole_coupling_size_MHz": 2.43, "highest_NQR_line_MHz": 0.728}, "Zn": {"Vzz_1e21_V_per_m2": -0.42, "asymmetry": 0.0, "Vzz_axis": "along c (towards a neighbouring Y)", "isotope": "67Zn", "quadrupole_coupling_size_MHz": 1.23, "highest_NQR_line_MHz": 0.368}}}, "ground_state": {"method": "r²SCAN", "program": "dft", "energy_above_hull_meV_per_atom": 55, "magnetic_order": "none"}, "notes_on_the_results": {"notes": ["At Y1, Y2 and Ru, a coarser mesh of k-points may change the gradient by up to a quarter, or by 0.04 × 10²¹ V/m² where it is small."]}, "run_times": {"this_property": ["r²SCAN single point with electric field gradients (7 atoms, 2,916 k-points): 14 s on 16 vCPUs (AMD EPYC).", "r²SCAN single point with electric field gradients (7 atoms, 1,323 k-points): 19 s on 4 vCPUs (AMD EPYC).", "Together these used 5.0 vCPU-minutes."]}}